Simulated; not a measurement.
{"formula": "LaSc2Pd3", "space_group": "P4/mmm", "property": "optical response and colour of a metal", "method": {"name": "r²SCAN", "program": "dft", "known_error": "In our tests on 21 metals, its reflectance near 633 nm missed the measured one by 4 percentage points in the median, but by 19 to 28 in copper, TiN and AuAl₂, and in an earlier test by 38 in VN."}, "notes": ["The spectrum is that of independent particles, without local fields or spin–orbit coupling. The free electrons' damping isn't calculated, but taken as 0.1 eV. The transitions between bands are smeared by 0.1 eV, and their lifetimes, which would smooth peaks and dips, are left out.", "A reflectance is a flat surface's at normal incidence, and the colour is that of its mirror reflection in daylight. They and ε are means over polarisations. The film is free-standing and has that mean ε, and the sunlight is AM1.5G. The sphere is far smaller than the wavelength, and a value for a range is a mean over photon energy.", "r²SCAN misplaces the f levels of La, so the transitions from or to them are unreliable.", "The lowest plasmon is taken as the first energy at which ε₁ rises through zero with an ε₂ under 2, or under 5 if that zero is sharp. The strongest peak of energy loss can lie far higher. Over 8 eV ε₁ often grazes zero, so the plasmon can be many eV wide, and another zero could have counted. Its energy hasn't been tested against measurement."], "structure": {"cell": {"a": 3.353, "c": 10.592}, "sites": [["La", "1a", 0, 0, 0], ["Sc", "2g", 0, 0, 0.3455], ["Pd", "1d", 0.5, 0.5, 0.5], ["Pd", "2h", 0.5, 0.5, 0.2087]], "relaxed_in": "r²SCAN", "starting_structure": "a calculated one from the Alexandria database"}, "values": {"unscreened_plasma_energy_of_free_electrons_eV": 5.01, "least_unscreened_plasma_energy_over_polarisations_eV": 3.48, "polarisation_of_plasmon_and_onset": "across c", "lowest_plasmon_eV": 10.82, "interband_onset_eV": null, "reflectance_percent": {"450 nm": 40, "550 nm": 48, "633 nm": 58, "650 nm": 59}, "permittivity_at_633_nm": {"ε1": -6.2, "ε2": 11}, "interband_ε2": {"0.5 eV": 44, "0.75 eV": 29, "1 eV": 27, "1.25 eV": 24, "1.5 eV": 19, "2 eV": 11, "3 eV": 7.2, "5 eV": 11}, "plasmonic_quality_−ε1/ε2_at_633_nm": 0.54, "colour_CIELAB": {"L*": 76, "a*": 3, "b*": 11, "C*": 12}, "sunlight_absorbed_by_an_opaque_piece_percent": 39, "daylight_through_a_10_nm_film_percent": 40, "width_of_hyperbolic_range_eV": 0.0, "absorption_of_a_small_sphere_in_water_um2_per_um3": {"400 to 700 nm": 26, "700 to 1350 nm": 6.1}, "mean_interband_ε2_from_800_to_2500_nm": 28}, "ground_state": {"method": "r²SCAN", "program": "dft", "energy_above_hull_meV_per_atom": 40, "magnetic_order": "none"}, "notes_on_the_results": {"notes": ["The free electrons' plasma energy is 5.01 eV (5.6 across c and 3.5 along c). The plasmon is given for light polarised across c, where the crystal conducts best. That polarisation's ε₁ first rises through zero at 2.82 eV, but with an ε₂ of 7.8 that is too damped to count as a plasmon. The lowest zero that is sharp, or has little loss, is the plasmon at 10.82 eV.", "Up to 8 eV, the mean ε₂ of the transitions between bands has a local peak of 13 at 4.6 eV. For light polarised across c, the ε₂ of the transitions between bands is already over 1 at 0.3 eV, the lowest energy that is looked at, so no onset is given. A clear window, in which it stays under 1 just above the plasmon, is looked for only where the plasmon lies under 5 eV.", "At 633 nm, by axis, ε is −4.6 + 11i across c and −9.2 + 11i along c. Depending on the polarisation, it reflects 55% across c and 65% along c, a contrast of 11 points by the unrounded values.", "Between 0.5 and 5 eV, a small sphere of it in water absorbs with its most prominent peak at 2.80 eV, where its cross-section for each volume is 34 μm² per μm³ and ε is −0.36 + 6.6i. By 5 eV that cross-section has risen further, to 45. The sphere's plasmon needs ε₁ near −3.5 and a small ε₂.", "From 4.59 eV to 4.94 eV, ε₁ is negative for one polarisation and positive for another. But to count as hyperbolic it has to be larger in size than ε₂ in both, and no such range is 0.05 eV wide. Within that stretch it comes nearest at 4.72 eV, where ε is −1.1 + 12i across c and 2.6 + 12i along c."]}, "run_times": {"this_property": ["r²SCAN single point with independent-particle optics (6 atoms, 486 k-points, 118 bands, k·p interpolation between the k-points): 71 s on 4 vCPUs (AMD EPYC)."]}}